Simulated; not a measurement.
{"property": "binding of a point defect to a dislocation", "host": "SiC", "host_structure": "zinc-blende", "dislocation": "90° Shockley partial", "burgers_vector": "1/6⟨112⟩, 1.78 Å long", "line": "⟨110⟩", "glide_plane": "{111}", "core": "C core", "form": "glide set, with the double-period reconstruction", "defect": "In in place of Si", "series": ["Substitutes for Si, and its vacancy, at the 90° Shockley partial (C core; double period) in 3C-SiC, by defect", "In in place of Si at the dislocations of 3C-SiC, by dislocation"], "definition": "The defect's energy in the perfect crystal less that at its best place found at the core, each over the same cell without it, so that a positive value means attraction. The defect is defined by the atoms added and removed, and may take any shape. The main value has the Fermi level at the middle of each method's own gap, and on each side the charge that HSE06 makes stable there, among those found. The cores' own bands keep their filling.", "cell": "A periodic cell of 576 atoms, 12.3 Å long along the line, has two straight dislocations of opposite sign, joined by a ribbon of intrinsic stacking fault. Each lies 15 Å from the nearest other, and the cell was strained to cancel its mean stress, except along the line. The two cores are chemically unlike. One dislocation takes the defect.", "method": "Plane-wave PAW DFT in our DFT code, at 0 K, with no vibrations or spin–orbit coupling. Every run has a cutoff of 330 eV (the middle of its fade, and below the program's default for many elements) and Gaussian smearing of 0.01 eV. r²SCAN relaxed the structures, at its own lattice. The values in HSE06 and a dielectric-dependent r²SCAN hybrid (15.3% exact exchange, which is 1/ε∞ in r²SCAN) are single points on those. Each supercell's energy follows our DFT code's search for lower electronic states, magnetic ones included. The reference is a perfect supercell of 576 atoms with the same length along the line. Forces are under 0.02 eV/Å, at the k-point (¼, ¼, ¼). Charged cells have Kumagai and Oba's correction, with r²SCAN's static permittivity (a mean of 9.8), and the two cells are aligned by the potential at the atoms farthest from the cores. A charge counts only where our own test finds its carriers bound to the defect, and not spread through the cell or along a core. A carrier that only a hybrid's own relaxation would trap is missed.", "search": "At the core the learned potential PET-MAD made 65 relaxations, from unlike sites and from random leaps. At each charge of the main search another learned potential relaxed 45 starts. DFT relaxed 13 structures: the lowest of those and some sites picked for their strain or bonding, and at other charges its own lowest and some with a bond opened. The perfect crystal was searched likewise, with 6 in DFT.", "known_errors": "This kind of calculation missed its small check against measurements. In Si, r²SCAN binds neutral O 44% and neutral B 90% more strongly than measured, and neutral Au 53% more weakly, though measurements average over sites. A weaker check of sites, mostly against images of nitride alloys, passed with 9 of 10: in eight cases in GaN, AlN and diamond (four from one experiment) r²SCAN puts the solute on the observed side of the core, as its size alone would, and in GaN it picks the dislocation that gathers more Al, but not the one that gathers more Mg. Binding energies in other hosts, and the charge levels, are unchecked. In 15 repeats, a cell with 1.8 times the atoms changed r²SCAN's binding by 0.025 eV (3%) on average, and by up to 0.08 eV (20%) for a charged dopant in GaAs. In 5, a longer line changed it by 0.016 eV (1%) on average. In 29 random cases, two searches from different seeds, one twice as wide and neither with exchanges of atoms, gave main values within 0.05 eV in 25. For a vacancy and an interstitial in SiC they differed by 0.6 and 0.7 eV (19 and 66%). In 6 cases the energy at some charge differed by over 0.1 eV, so the other charges and the levels are less sure. On 67 bindings in 14 semiconductors, r²SCAN in VASP differed by 0.024 eV (2%) on average, and at most by 0.18 eV (43%), for Cu in InP. That leaves out five in which VASP ended in another spin state, and those in which it gave no value. In 58 tests of r²SCAN, PBEsol and RPBE on small cells, these settings gave forces within 0.5% of those at 600 eV with the default cores.", "charge": {"at_the_core": -1, "in_the_perfect_crystal": -1}, "binding_energy_eV": {"r²SCAN": 1.19, "HSE06": 1.17, "dielectric-dependent r²SCAN hybrid": 1.22}, "agreement": "All find attraction. They span 0.05 eV, or 4% of their mean size.", "by_charge": {"+3": {"r²SCAN at the core": "not calculated", "r²SCAN in the perfect crystal": "leaves holes in a band"}, "+1": {"r²SCAN at the core": "leaves holes in a band", "r²SCAN in the perfect crystal": "4 C at 2.11–2.15 Å, 2.0 μB"}, "0": {"r²SCAN at the core": "4 C at 2.15–2.24 Å, 1.0 μB", "r²SCAN in the perfect crystal": "4 C at 2.11–2.18 Å, 1.0 μB", "binding_eV": {"r²SCAN": 1.34, "HSE06": 1.45}}, "−1": {"r²SCAN at the core": "4 C at 2.15–2.19 Å, 0.0 μB", "r²SCAN in the perfect crystal": "4 C at 2.12–2.13 Å, 0.0 μB", "binding_eV": {"r²SCAN": 1.19, "HSE06": 1.17}}}, "charge_levels": {"about": "Transitions between the charges that count, in eV above the perfect crystal's valence edge, so with no shallow, hydrogen-like ones. HSE06 has only the charges that r²SCAN makes stable in or near its gap, at the core or in the crystal. The core's are given only within the window in which the clean core stays neutral, as judged by the clean array's bands and by opening a bond to trap two carriers.", "r²SCAN": {"crystal's_gap": 1.72, "in_the_perfect_crystal": {"0/−1": 0.29}, "window": [0.52, 1.72], "at_the_core": "none found", "binding_eV_with_the_Fermi_level_at_the_window's_ends": [1.19, 1.19]}, "HSE06": {"crystal's_gap": 2.23, "in_the_perfect_crystal": {"+1/0": 0.03, "0/−1": 0.47}, "window": [0.55, 2.23], "at_the_core": {"0/−1": 0.75}, "binding_eV_with_the_Fermi_level_at_the_window's_ends": [1.37, 1.17]}}, "by_place": {"about": "r²SCAN's binding at each unlike place that it relaxed, with the charge −1 there and in the perfect crystal.", "columns": ["x from the core's middle (Å)", "y", "the clean site's volume (% over the crystal's)", "nearest atoms", "binding (eV)"], "rows": [[1.8, 3.1, 6.6, "4 C at 2.15–2.19 Å", 1.19], [-0.9, 3.1, 5.5, "4 C at 2.14–2.19 Å", 1.03], [3.0, 0.7, 6.8, "4 C at 2.09–2.21 Å", 0.79], [-0.4, 0.6, 5.1, "4 C at 2.09–2.27 Å", 0.76], [-8.8, -6.9, 0.2, "4 C at 2.12–2.13 Å", 0.01, "between the dislocations"], [-1.7, -4.5, -4.6, "4 C at 2.07–2.10 Å", -0.86]]}, "structures_in_r²SCAN": {"about": "Of the main states. Atoms are given in Å from the guest, with z along the line, and at the core y normal to {111}. The crystal's nearest neighbours are 1.89 Å apart. A Löwdin charge depends on its basis, and suits only a comparison of the two places.", "clean_core": {"period_ang": 6.16, "in_6.16_ang_of_line": {"rings_of_3_4_5_or_7_atoms": {"5": 4, "7": 8}, "atoms_without_their_four_usual_neighbours": {"C bonded to 1 C and 3 Si": 4}}, "shortest_and_longest_bonds_ang": {"Si–C": [1.82, 2.01], "C–C": [1.68, 1.69]}, "least_and_greatest_bond_angle_deg": [92, 136]}, "at_the_core": {"ang_from_the_core's_middle": 3.6, "side": "away from the extra half-plane (stretched)", "clean_site's_Voronoi_volume_percent_over_the_crystal's": 6.6, "clean_site's_neighbours": {"C": 4}, "electron's_potential_energy_at_the_clean_site_over_the_far_atoms'_eV": -0.34, "nearest_atoms": "4 C at 2.15–2.19 Å", "ang_off_its_site": 0.07, "host_atoms_that_moved_over_0.3_bonds": 0, "Lowdin_charge_e": 0.69, "moment_added_to_the_cell_muB": 0.0, "charge_correction_eV": 0.1, "atoms": ["In 0.00 0.00 0.00", "C 1.16 -0.61 1.71", "C 1.19 -0.61 -1.70", "C -2.08 -0.67 0.13", "C 0.04 2.19 0.01", "Si 0.16 0.09 -3.07", "Si -2.71 0.04 -1.46", "Si 1.23 -2.44 1.47", "Si 0.16 0.09 3.12", "Si -0.85 2.67 -1.52", "Si -0.85 2.67 1.56", "Si -2.74 0.04 1.67", "C 0.40 -3.19 -0.22", "Si 1.84 2.67 0.01", "Si 2.85 0.11 1.56", "Si 1.39 -2.45 -1.64", "Si 2.87 0.12 -1.56"]}, "in_the_perfect_crystal": {"nearest_atoms": "4 C at 2.12–2.13 Å", "ang_off_its_site": 0.0, "host_atoms_that_moved_over_0.3_bonds": 0, "Lowdin_charge_e": 0.66, "moment_added_to_the_cell_muB": 0.0, "charge_correction_eV": 0.1, "atoms": ["In 0.00 0.00 0.00", "C 1.01 -0.71 1.73", "C 1.01 -0.71 -1.73", "C 0.00 2.13 0.00", "C -2.00 -0.71 0.00", "Si 0.02 -0.01 3.11", "Si 0.02 -0.01 -3.11", "Si -2.71 -0.01 1.54", "Si -0.89 2.56 1.54", "Si -2.71 -0.01 -1.54", "Si -0.89 2.56 -1.54", "Si -1.81 -2.53 0.00", "Si 1.78 2.56 0.00", "Si 2.69 -0.02 1.57", "Si 0.91 -2.53 1.57", "Si 2.69 -0.02 -1.57", "Si 0.91 -2.53 -1.57"]}}, "run_times": ["r²SCAN relaxation of the host alone in the dipole's cell, with a search for lower electronic states, in our DFT code (576 atoms): 19 s on one H100.", "a search of a defect's sites and shapes, with the learned potential PET-MAD, 2 runs (576 atoms): 206 to 242 s each on 16 vCPUs (AMD EPYC, Intel Xeon).", "r²SCAN relaxation of the defect in the dipole's cell, with a search for lower electronic states, in our DFT code, 13 runs (576 atoms): 19 to 72 s each on one H100.", "relaxations with a learned potential, and not DFT, 7 runs (576 atoms): 3 to 11 s each on one shared H100.", "HSE06 single point of the defect in the dipole's cell, with a search for lower electronic states, in our DFT code, 2 runs (576 atoms): 30 to 32 s each on one H100.", "HSE06 single point of the host alone in the dipole's cell, with a search for lower electronic states, in our DFT code (576 atoms): 29 s on one H100.", "r²SCAN relaxation of carriers that the clean core traps, in the dipole's cell, with a search for lower electronic states, in our DFT code, 2 runs (576 atoms): 24 to 63 s each on one H100.", "dielectric-dependent r²SCAN hybrid single point of the defect in the dipole's cell, with a search for lower electronic states, in our DFT code (576 atoms): 40 s on one H100.", "dielectric-dependent r²SCAN hybrid single point of the host alone in the dipole's cell, with a search for lower electronic states, in our DFT code (576 atoms): 43 s on one H100.", "r²SCAN relaxation of the host alone in the perfect supercell, with a search for lower electronic states, in our DFT code (576 atoms): 245 s on 16 vCPUs (AMD EPYC).", "r²SCAN relaxation of the defect in the perfect supercell, with a search for lower electronic states, in our DFT code, 6 runs (576 atoms): 18 to 119 s each on one H100.", "HSE06 single point of the defect in the perfect supercell, with a search for lower electronic states, in our DFT code, 3 runs (576 atoms): 31 to 40 s each on one H100.", "HSE06 single point of the host alone in the perfect supercell, with a search for lower electronic states, in our DFT code (576 atoms): 29 s on one H200.", "dielectric-dependent r²SCAN hybrid single point of the defect in the perfect supercell, with a search for lower electronic states, in our DFT code (576 atoms): 39 s on one H100.", "dielectric-dependent r²SCAN hybrid single point of the host alone in the perfect supercell, with a search for lower electronic states, in our DFT code (576 atoms): 36 s on one H200."]}